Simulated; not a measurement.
{"formula": "Ni2Pt3Cu", "space_group": "P4/mmm", "property": "plasma frequency and Fermi velocity", "method": {"name": "r²SCAN", "program": "The DFT code and BoltzTraP2 26.3.1", "known_error": "In our tests on 28 metals, its plasma frequencies missed the measured ones by 13% in the median and were mostly too high, most of all in the magnets Fe and FeSn, at 1.7 and 2.6 times the measured."}, "notes": ["BoltzTraP2 interpolated the bands from 598 irreducible k-points. The sums over the Fermi surface are at 300 K, without spin–orbit coupling. The plasma frequency is Drude's, unscreened. All electrons are taken to have one mean free path λ, which isn't calculated. Correlations that make electrons heavier are left out.", "These are the figures of the magnetic order that is given, and can change much with that order.", "The remaining notes are on the crystal's structure and ground state.", "r²SCAN can give a metal moments that are too large, or that the real one lacks, and can choose the wrong order."], "values": {"plasma_frequency_eV": 6.42, "rms_fermi_velocity_1e5_m_per_s": 5.11, "resistivity_times_mean_free_path_1e-16_ohm_m2": 7.61, "lowest_plasma_frequency_eV": 5.8, "highest_plasma_frequency_eV": 6.71, "resistivity_times_mean_free_path_along_best_axis_1e-16_ohm_m2": 6.86, "resistivity_times_mean_free_path_along_worst_axis_1e-16_ohm_m2": 9.72, "spin_polarisation_of_current_percent": 36}, "structure": {"cell": {"a": 2.726, "c": 10.705}, "sites": [["Ni", "2g", 0, 0, 0.1663], ["Pt", "1c", 0.5, 0.5, 0], ["Pt", "2h", 0.5, 0.5, 0.3295], ["Cu", "1b", 0, 0, 0.5]], "relaxed_in": "r²SCAN", "starting_structure": "a calculated one from the Alexandria database"}, "ground_state": {"method": "r²SCAN", "program": "dft", "energy_above_hull_meV_per_atom": 6, "magnetic_order": "ferromagnetic"}, "notes_on_the_results": {"notes": ["The plasma frequency is 6.71 eV in the ab plane and 5.80 along c, with a root mean square of 6.42.", "The resistivity times λ is 6.86 × 10⁻¹⁶ Ω m² in the ab plane and 9.72 along c, with a harmonic mean of 7.61.", "The mean plasma frequency is 5.29 eV for the majority spin and 3.64 eV for the minority spin, which add in squares. In these sums the two spins have 0.17 and 0.63 states per eV and atom, with root-mean-square velocities of 9.00 and 3.28 × 10⁵ m/s. With one relaxation time, the current's spin polarisation is 36%, in favour of the majority spin."]}, "run_times": {"this_property": ["r²SCAN single point with band energies, 6 runs (6 atoms, 1,296 k-points, spin-polarised): from 16 s (bands at 299 k-points) to 19 s (bands at 320 k-points) on 16 vCPUs, summing to 1.8 min.", "BoltzTraP2, band interpolation and Boltzmann transport, 3 runs (6 atoms, 21 bands): from 36 s (598 irreducible k-points) to 40 s (98 irreducible k-points) on 4 vCPUs (AMD EPYC), summing to 1.9 min.", "Together these used 36 vCPU-minutes."]}}